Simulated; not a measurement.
{"formula": "Mg2MnSbO6", "space_group": "P2_1/m", "property": "altermagnetism and spin splitting", "method": {"name": "r²SCAN+U (U = 1.7 eV on Mn)", "program": "dft", "known_error": "Its classing of a given order agreed with a second analysis for all 137 antiferromagnets in our tests, so it is as sure as the calculated order and structure."}, "notes": ["The values leave out spin–orbit coupling.", "The remaining notes are on the crystal's structure and ground state.", "Another structure of this formula, one from Alexandria in space group P1, lies 55 meV per atom below the crystal.", "In our tests on oxides, the gap in r²SCAN with a U missed measured ones by 0.5 eV on average, and was about as often too wide as too narrow.", "r²SCAN+U can choose the wrong magnetic order, or give one to a crystal that really has none."], "values": {"is_altermagnet": false, "largest_spin_moment_within_a_sphere_μB": 3.36, "best_other_order_less_best_altermagnet_meV_per_magnetic_atom": -9.4}, "structure": {"cell": {"a": 5.244, "b": 7.451, "c": 5.344, "beta": 94.72}, "sites": [["Mg", "2e", 0.0261, 0.25, 0.5694], ["Mg", "2e", 0.5331, 0.25, 0.0276], ["Mn", "2a", 0, 0, 0], ["Sb", "2d", 0.5, 0, 0.5], ["O", "2e", 0.6336, 0.25, 0.4202], ["O", "2e", 0.892, 0.25, 0.9273], ["O", "4f", 0.1687, 0.063, 0.3208], ["O", "4f", 0.3438, 0.0705, 0.8015]], "relaxed_in": "r²SCAN+U (U = 1.7 eV on Mn)", "starting_structure": "a calculated one from the Alexandria database"}, "ground_state": {"method": "r²SCAN+U", "program": "dft", "energy_above_hull_meV_per_atom": 84, "magnetic_order": "antiferromagnetic"}, "notes_on_the_results": {"notes": ["In the calculated order, spins are parallel out to 3.73 Å, and opposed in all of the Mn–Mn pairs at 5.24 Å and in none at 5.34 Å. The real crystal's pattern can be another.", "It isn't an altermagnet, since a translation takes one spin's atoms to the other's, which makes the two spins' bands the same at every k-point. Of the orders that were searched, the best altermagnet lies 9.4 meV per Mn higher. That compares the best order of each sort on the structure and k-points of the search's rougher runs, and so leaves out what each gains by relaxing."]}}